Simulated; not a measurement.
{"film": "Ru", "face": "Ru(0001)", "precursor": "Ru(C6H6)(tmm)", "co_reactants": ["NH3", "H2"], "abbreviations": {"tmm": "trimethylenemethane, C4H6", "C6H6": "benzene, C6H6"}, "about": "A calculated cycle of thermal atomic layer deposition (ALD), in growth on one face of the film itself, so it says nothing of nucleation on another material. Its values are calculated, and use a measurement only where they say so. The precursor and the process may never have been tried, and volatility wasn't calculated. * marks an adsorbed species, (g) a gas and (s) a solid. Formulas show which atoms are joined, and no multiple bonds.", "caveat": "In rev-vdW-DF2's tests of this slab with Cl, CO and an adatom, a finer k-mesh than the energies' moved an energy of adsorption by up to 0.01 eV (0.5%), a wider cell (where the site was the same) by 0.01 eV (0.6%), and more held layers by 0.07 eV (3.3%), where the percentages are of those energies' mean size.", "series": ["Thermal ALD on Ru(0001) with NH3 and then H2, in which the metal's precursor changes", "Thermal ALD on Ru(0001) from Ru(C6H6)(tmm), in which the co-reactant changes", "Thermal ALD from Ru(C6H6)(tmm) and NH3 and then H2, in which the film or its face changes"], "conditions": "Ru(C6H6)(tmm) at 10 Pa for 2 s, then NH3 at 100 Pa for 10 s, then H2 at 100 Pa for 10 s, each followed by 5 s in vacuum.", "method": {"slab": "The slab was cut from the crystal at rev-vdW-DF2's lattice (a = 2.711, c = 4.276 Å), and is 6.4 Å thick, with its lowest 50% of atoms held.", "dft": "Plane-wave PAW DFT in our DFT code. Each adsorbed fragment and each step was calculated alone on a slab about 11 to 14 Å wide. Learned potentials proposed poses and paths, and rev-vdW-DF2 gave the structures and the adsorbates' harmonic vibrations. r²SCAN+rVV10, optB88-vdW and RPBE are single points on those. optB88-vdW is close kin to rev-vdW-DF2, so their agreement shows little. RPBE has no dispersion, and can leave a molecule unbound on those structures, which acts as a false barrier to its landing, so its kinetics means little for bulky precursors.", "network": "The steps were listed by rule: the loss of each ligand, the scissions of small fragments, chosen transfers of H and of ligands, and the ways to volatile products. A step outside that list may be faster. A metal complex or silane that any of our cycles doses is taken only in the pose in which it lands, even where a step makes it on the face. Some have a form that is lower by 0.2 to about 2 eV, so such a step can be far too slow. A larger ligand breaks down only by the one or two routes that a rough search with the learned potential PET-MAD found easiest, and takes H in one order. That choice matters: for one Ru precursor, adding other cycles' carbon fragments cut the growth 7 to 600 times, and the precursor's own deposition thousands of times.", "rates": "Harmonic transition-state theory, on the adsorbates' own modes less a saddle's lowest, with those under 50 cm⁻¹ raised to that, and ideal gases with their full entropy. There's no tunnelling, and equivalent paths count once. Diffusion and a molecule's landing in its adsorbed state are assumed to have no barrier. An atom joins or leaves a solid, with no barrier, as a bare adatom. On a flat face a lone one usually lies well above the solid, so the last ligand may leave more easily at a real step or island. A metal atom can also do so with one of the face's O, as at a kink, and in a further run with one halogen. Either can give etching, which may or may not be real. Where DFT's layers of a compound film's own elements, or of Al or Zn, gather into islands, atoms also pass straight between those and the solids, which can speed etching as well as growth, though a step's values are a lone adatom's. Other atoms first have to leave theirs.", "simulation": "Our own mean-field rate equations, with 15 sites a nm² and nothing fitted to measurements, ran from the clean face for up to 100 cycles. Residues can go on building up for thousands, so even a growth that isn't marked as still changing may later fall, or stop. By-products never return, one with a metal, Si or B but no C or H leaves no faster than its vapour pressure in that functional allows (where it isn't also a reactant, and the calculated solids and 100 Pa of O2 can make it up; RPBE's is often many powers of ten above the others', and can give false etching), and the face keeps its structure. In a cycle, residues stay on top and block the face, and a solid that their chemical potentials favour is only noted. The precursor was also run by itself, on the steps that all its cycles on this face share, and once more with its metal's carbides, nitrides, oxides and phosphides free to grow and one atomic layer of the film within reach. Any carbon of its own can also become graphite, with no barrier, in a third such run, and in no other. In those three its own O, and its N except on a nitride, are crowded as its other fragments are. No other solid has a surface of its own, so the model can miss the growth of an oxide that ends a real window. The cycles ended sooner only where they repeated exactly, or were very slow to integrate. Any others are marked as still changing if their deposit varied by over 5% plus 0.005 atoms a nm² in the last 30, unless they swing. A swing's mean can depend on the time steps. Bare foreign adatoms that are under 1e-20 a site name no solid, unless the face also holds islands of them, or bare carbon chains.", "crowding": "A fragment's binding weakens as in DFT's layers of it, or of one with the same two or more atoms other than H, and steeply beyond the densest, which a small cell can make too sharp for a large ligand. Any other, and NH3, is raised by the layer's spreading pressure times its van der Waals footprint, and if it's volatile by at most its binding. Any attraction in DFT's layers is left out, unless single atoms gather into islands. A gas with a calculated vapour pressure counts as volatile above 1e-4 Pa, a sharp switch that can itself start or stop the growth. Only this cycle's own layers lend their curves, so another cycle on this face may crowd the same fragment differently. A molecule that may lie on top of the layer takes almost no room, so one that evaporates slowly can pile up past a layer. A metal complex's saddle is raised as its reactants are, and any other by the mean of its two sides. There are no hydrogen bonds between unlike species, so NH3 and H2O are hindered too much. In 5678 of our rev-vdW-DF2 calculations of a fragment or a saddle in a layer of another, made after this rule was chosen, the mean rise was 0.52 eV, and 0.80 eV by this rule, whose mean error was 0.50 eV (77% of the rises' mean size). 40% of those layers were of O, CO, Cl or F, and 75% on pure metals. A full layer can jam, since a step's products need their whole size in it, which can give a false lack of growth. Growth can be very sensitive to those sizes: making one residue 7% smaller cut one cycle's a hundredfold, and giving fragments that differ only in H their own sizes, in place of one, moved some onsets by over 200 K, in several functionals alike. The model also assumes that H crowds only H, that bare metal atoms crowd only each other, that a co-reactant's own O, N, halogen, Si, B, Al or Zn species crowd only each other (but for O beside a halide or oxide precursor), and that all the rest crowd each other. In DFT's layers those groups do crowd each other. The assumption stands in for a real layer's defects and for reactions on top of it, so the groups' amounts can add up to more than a real face holds. One further run has a single group. Where a layer was calculated in two cells, and its lone fragment binds more strongly in the wider one than in the narrower, that gain is left out, as is any smaller repulsion."}, "checks_against_measurements": ["This model missed our pass mark against published processes (70% of each outcome right, and temperatures within 50 K, better than guessing their median and 75% in order). So did an earlier version, whose cases guided its changes. It ran at its own doses, on flat faces, and is fitted to no case, but wasn't built blind to any. Growth counted, self-limited or not, at any temperature that the paper tried, unless one foreign solid stayed favoured. The figures are rev-vdW-DF2's. Its new cases are too few for a pass. Of 6 processes that grew the metal, it grew it in 3, but all of those are just old cases with one more dose. In 6 that grew an oxide or a nitride, it grew no metal, but nothing else either. For 7 precursors, its temperatures of decomposition were a mean 219 K from the published ones (42% of the absolute temperature; +162 K with its sign), or 120 K (23%; +40 K) if their carbon can become graphite, against 85 K for guessing their median. Many of the published ones are only upper bounds, and one is disputed. On the old cases, which are no test of the changes, it grew the metal in 19 of the 24 that did (RPBE in 4, and rev-vdW-DF2 in 2 if every adsorbate crowds every other), and wrongly in 3 of the 11 that didn't. It was off by 78 K (16%; +58 K) in 18 lowest reported temperatures of growth, against 47 K for guessing, and by 267 K (50%; +255 K) in 8 of decomposition, or 126 K (24%; +37 K) with graphite, against 86 K. Temperatures outside 50 to 650 °C count as those ends, and without graphite 9 of the 15 precursors didn't decompose below 650 °C. Most of the processes that grew the metal burn the ligands of Ru, Rh or Ir, and none confirms the model's growth from a chloride, or of a silicide or an aluminide.", "Against the tabulated enthalpies of 26 whole reactions of 12 precursors (halides, carbonyls and RuO₄), for each molecule of precursor, the mean absolute error was 1.57 eV (47% of the mean size) in rev-vdW-DF2, 1.59 (47%) in r²SCAN+rVV10, 1.94 (57%) in optB88-vdW and 1.76 (52%) in RPBE. Every one was too far uphill in every method, so the methods' spread doesn't show this error. VASP repeated three of them in all but RPBE, and was a further 0.05 to 0.36 eV uphill (2% to 13% of the error). In rev-vdW-DF2, 93 differences between them of over 0.3 eV (5.1 on average) were 15% off, and 95% had the right sign. So rev-vdW-DF2 missed our pass mark (0.5 eV and 15%). For 3 that burn two precursors' ligands, the mean absolute error was 5.53 eV (8.9% of the mean size) in rev-vdW-DF2, 4.46 (7.1%) in r²SCAN+rVV10, 5.67 (9.1%) in optB88-vdW and 4.88 (7.8%) in RPBE. So rev-vdW-DF2 missed our pass mark (the same).", "Against 15 barriers of small molecules on Ru, Rh, Ir and NiAl, derived from measurements (three are those of functionals that match molecular beams, one of them RPBE), the mean absolute error was 0.41 eV (46% of the mean size) in rev-vdW-DF2, 0.50 (55%) in r²SCAN+rVV10, 0.35 (39%) in optB88-vdW and 0.16 (18%) in RPBE. On average rev-vdW-DF2 put the 7 from the gas 0.56 eV (77%) too low, the 5 splittings on the surface 0.29 eV (31%) too low and the 3 recombinations 0.28 eV (22%) too high. In rev-vdW-DF2, 29 differences between them of over 0.2 eV (0.87 on average) were 58% off, and 86% had the right sign. So rev-vdW-DF2 missed our pass mark (0.2 eV and 25%, with differences under 50% off and 85% right in sign). RPBE met it. Trends between faces are barely tested. No measured case had a halogen, a precursor or a large ligand, or was on Mo or a silicide.", "Against 9 binding energies of H, O and small molecules on Ru, Rh and Ir, derived from measurements, the mean absolute error was 0.33 eV (29% of the mean size) in rev-vdW-DF2, 0.49 (43%) in r²SCAN+rVV10, 0.33 (29%) in optB88-vdW and 0.29 (25%) in RPBE. In rev-vdW-DF2, all of them were too strong. RPBE's error is mostly that of NH₃ and two alkanes, which it binds too weakly or not at all. In rev-vdW-DF2, 7 differences between them of over 0.2 eV (0.61 on average) were 25% off, and 100% had the right sign. So rev-vdW-DF2 missed our pass mark (0.2 eV and 25%, with differences under 50% off and 85% right in sign). Trends between faces are barely tested. No measured case had a halogen, a precursor or a large ligand, or was on Mo or a compound."], "this_network": {"fragments": 79, "steps": {"with a saddle": 101, "with an estimated top": 2}, "layers": 13}, "how_steps_are_given": "Each functional's list is the reaction energy and the barrier (electronic, in eV), and log10 of the rate constant per second at 200, 300 and 400 °C. All are for the bare face, and count from reactants that lie apart, so crowding changes them. A rate is the constant times each reactant's coverage, and a landing's is for one site at its dose's pressure. The bonds and the prefactor are rev-vdW-DF2's, and the prefactor goes with the electronic barrier at 300 °C. The lists of fastest steps rank only scissions, chosen transfers and desorption, and not additions or most other reverse steps, which may be faster.", "cycle": {"simulation": "rev-vdW-DF2's at 400 °C", "outcome": "self-limited growth", "its last cycle's balance for each Ru atom, to two figures, without traces but with side reactions, which an endless supply of gas can make huge": "Ru(C6H6)(tmm)(g) + 7.4 NH3(g) → Ru(s) + 0.45 C6H6(g) + 7.3 HCN(g) + 12 H2(g) + 0.071 N2(g)", "route": "One closed route along that cycle's net flows, for one unit of Ru. Others run beside it, so its net reaction needn't be the balance. On balance this route takes up no H2.", "net": {"reaction": "Ru(C6H6)(tmm)(g) + 10 NH3(g) → Ru(s) + 10 HCN(g) + 16 H2(g)", "electronic energy, and free energy at 200, 300 and 400 °C with each gas at 1 bar, in eV": {"rev-vdW-DF2": [19.85, 6.51, 4.5, 2.44], "r²SCAN+rVV10": [22.23, 8.89, 6.88, 4.82], "optB88-vdW": [18.76, 5.42, 3.41, 1.35], "RPBE": [18.61, 5.27, 3.26]}, "by_other_methods": {"about": "Enthalpy at 298 K, partly from measurement. The gases and the solid's free atoms are in each method, in Gaussians, with rev-vdW-DF2's vibrations. The atoms condense by their elements' measured enthalpies of sublimation (CRC Handbook, 2000), and a compound forms from its elements in rev-vdW-DF2. It has no spin–orbit coupling, whose lowering of a heavy atom would put deposition further downhill. No rate or simulation uses it. Against the tabulated enthalpies of 12 reductions of gaseous halides and oxides by H₂, the mean absolute error was 0.46 eV (20% of the mean size) in ωB97M-V, 0.55 (23%) in ωB97M(2) and 0.35 (15%) in CCSD(T). So ωB97M-V missed our pass mark (0.5 eV and 15%). On the 26 reactions by which the slabs' methods were checked, the mean absolute error was 0.72 eV (21% of the mean size) in ωB97M-V, 0.85 (25%) in ωB97M(2) and 0.32 (9.4%) in CCSD(T). On the 3 that burn ligands, the mean absolute error was 1.68 eV (2.7% of the mean size) in ωB97M-V, 1.68 (2.7%) in ωB97M(2) and 0.32 (2.1%) in CCSD(T) (on the 1 that gave a value). No scored case had Rh or Ir.", "enthalpy_at_25_°C_eV": {"CCSD(T)": 15.43, "ωB97M-V": 16.24, "ωB97M(2)": 16.31}}}, "doses": [{"dose": "Ru(C6H6)(tmm)", "sum": "Ru(C6H6)(tmm)(g) → Ru(s) + 10/3 CCHC* + 13/3 H2(g)", "steps": [{"step": "Ru(C6H6)(tmm)(g) → Ru(C6H6)(tmm)*", "rev-vdW-DF2": [-1.74, 0.0, 3.7, 3.7, 3.6], "r²SCAN+rVV10": [-2.09, 0.0, 3.7, 3.7, 3.6], "optB88-vdW": [-1.64, 0.0, 3.7, 3.7, 3.6], "RPBE": [0.19, 0.19, -2.0, -1.5, -1.1]}, {"step": "Ru(C6H6)(tmm)* → Ru(CH2C(CH)CH2)(C6H6)* + H*", "rev-vdW-DF2": [-2.59, 0.62, 7.4, 8.3, 8.9], "r²SCAN+rVV10": [-2.74, 0.66, 7.0, 7.9, 8.6], "optB88-vdW": [-2.54, 0.66, 7.0, 7.9, 8.6], "RPBE": [-2.11, 0.4, 9.7, 10.2, 10.5], "bonds_at_the_saddle": "C–H 1.51 Å", "log10_prefactor": 13.7}, {"step": "Ru(CH2C(CH)CH2)(C6H6)* → Ru(C6H6)* + CH2C(CH)CH2*", "rev-vdW-DF2": [0.04, 0.33, 9.6, 10.2, 10.6], "r²SCAN+rVV10": [-0.04, 0.32, 9.6, 10.2, 10.6], "optB88-vdW": [0.05, 0.33, 9.6, 10.2, 10.6], "RPBE": [-0.12, 0.29, 10.0, 10.5, 10.9], "bonds_at_the_saddle": "Ru–C 2.75 Å", "log10_prefactor": 13.1}, {"step": "Ru(C6H6)* → Ru* + C6H6*", "note": "Its top is the highest of several saddles.", "rev-vdW-DF2": [-0.42, 0.63, 5.4, 6.4, 7.1], "r²SCAN+rVV10": [-0.5, 0.64, 5.3, 6.4, 7.1], "optB88-vdW": [-0.25, 0.75, 4.1, 5.3, 6.2], "RPBE": [0.34, 1.38, -2.7, -0.2, 1.5], "bonds_at_the_saddle": "Ru–C 2.63 Å", "log10_prefactor": 11.9}, {"step": "C6H6* → cyclo[CCHCHCHCHCH]* + H*", "rev-vdW-DF2": [0.28, 0.84, 5.3, 6.6, 7.6], "r²SCAN+rVV10": [0.26, 0.86, 5.0, 6.4, 7.4], "optB88-vdW": [0.35, 0.9, 4.6, 6.1, 7.1], "RPBE": [0.34, 0.89, 4.7, 6.2, 7.2], "bonds_at_the_saddle": "C–H 1.66 Å", "log10_prefactor": 14.0}, {"step": "cyclo[CCHCHCHCHCH]* → cyclo[CCCHCHCHCH]* + H*", "rev-vdW-DF2": [0.42, 1.08, 3.1, 5.0, 6.4], "r²SCAN+rVV10": [0.5, 1.18, 2.1, 4.2, 5.7], "optB88-vdW": [0.29, 0.96, 4.4, 6.1, 7.3], "RPBE": [-0.09, 0.61, 8.2, 9.2, 9.9], "bonds_at_the_saddle": "C–H 1.49 Å", "log10_prefactor": 14.6}, {"step": "cyclo[CCCHCHCHCH]* → CCHCHCHCHC*", "rev-vdW-DF2": [-0.94, 0.79, 5.3, 6.7, 7.7], "r²SCAN+rVV10": [-1.18, 0.81, 5.1, 6.5, 7.5], "optB88-vdW": [-0.72, 0.84, 4.8, 6.3, 7.3], "RPBE": [-0.4, 0.83, 4.9, 6.4, 7.4], "bonds_at_the_saddle": "C–C 2.00 Å", "log10_prefactor": 13.6}, {"step": "CCHCHCHCHC* → CCHCHCCHC* + H*", "rev-vdW-DF2": [-0.29, 0.53, 9.2, 9.9, 10.4], "r²SCAN+rVV10": [-0.29, 0.5, 9.5, 10.2, 10.7], "optB88-vdW": [-0.17, 0.61, 8.3, 9.2, 9.8], "RPBE": [-0.18, 0.64, 8.0, 8.9, 9.6], "bonds_at_the_saddle": "C–H 1.56 Å", "log10_prefactor": 14.5}, {"step": "CCHCHCCHC* → CCHCHC* + CHC*", "rev-vdW-DF2": [-0.03, 1.11, 2.3, 4.3, 5.7], "r²SCAN+rVV10": [-0.11, 1.12, 2.2, 4.2, 5.6], "optB88-vdW": [0.01, 1.16, 1.7, 3.8, 5.3], "RPBE": [-0.05, 1.13, 2.1, 4.1, 5.6], "bonds_at_the_saddle": "C–C 1.89 Å", "log10_prefactor": 14.0}, {"step": "CH2C(CH)CH2* → CH2C(C)CH2* + H*", "rev-vdW-DF2": [-0.33, 0.27, 11.1, 11.5, 11.8], "r²SCAN+rVV10": [-0.38, 0.26, 11.2, 11.6, 11.8], "optB88-vdW": [-0.29, 0.3, 10.7, 11.2, 11.5], "RPBE": [-0.29, 0.3, 10.7, 11.2, 11.5], "bonds_at_the_saddle": "C–H 1.59 Å", "log10_prefactor": 13.8}, {"step": "CH2C(C)CH2* → CH2C(C)CH* + H*", "rev-vdW-DF2": [0.1, 0.64, 7.6, 8.6, 9.3], "r²SCAN+rVV10": [0.06, 0.63, 7.7, 8.7, 9.4], "optB88-vdW": [0.21, 0.74, 6.5, 7.7, 8.5], "RPBE": [0.19, 0.72, 6.8, 7.9, 8.7], "bonds_at_the_saddle": "C–H 1.65 Å", "log10_prefactor": 14.2}, {"step": "CH2C(C)CH* → CH2CC* + CH*", "times": "1/3", "rev-vdW-DF2": [-0.5, 0.8, 5.6, 7.0, 8.0], "r²SCAN+rVV10": [-0.6, 0.85, 5.0, 6.5, 7.6], "optB88-vdW": [-0.48, 0.77, 5.9, 7.2, 8.2], "RPBE": [-0.49, 0.66, 7.0, 8.2, 9.0], "bonds_at_the_saddle": "C–C 1.87 Å", "log10_prefactor": 14.0}, {"step": "CH2C(C)CH* → CH2C(C)C* + H*", "times": "2/3", "rev-vdW-DF2": [0.2, 0.74, 6.7, 7.8, 8.6], "r²SCAN+rVV10": [0.14, 0.72, 6.9, 8.0, 8.8], "optB88-vdW": [0.31, 0.85, 5.5, 6.8, 7.8], "RPBE": [0.33, 0.88, 5.2, 6.6, 7.6], "bonds_at_the_saddle": "C–H 1.65 Å", "log10_prefactor": 14.3}, {"step": "CH2C(C)C* → CH2CC* + C*", "times": "2/3", "rev-vdW-DF2": [-0.64, 0.5, 8.3, 9.3, 9.9], "r²SCAN+rVV10": [-0.77, 0.55, 7.8, 8.8, 9.5], "optB88-vdW": [-0.68, 0.42, 9.2, 10.0, 10.5], "RPBE": [-0.7, 0.29, 10.6, 11.1, 11.5], "bonds_at_the_saddle": "C–C 1.89 Å", "log10_prefactor": 13.7}, {"step": "CCHCHC* → CHCHC* + C*", "rev-vdW-DF2": [0.28, 1.3, -0.4, 1.9, 3.6], "r²SCAN+rVV10": [0.14, 1.3, -0.4, 2.0, 3.6], "optB88-vdW": [0.3, 1.33, -0.7, 1.7, 3.4], "RPBE": [0.34, 1.35, -1.0, 1.5, 3.2], "bonds_at_the_saddle": "C–C 2.00 Å", "log10_prefactor": 13.4}, {"step": "CHCHC* → CCHC* + H*", "rev-vdW-DF2": [0.09, 0.65, 7.6, 8.6, 9.3], "r²SCAN+rVV10": [0.06, 0.66, 7.5, 8.5, 9.2], "optB88-vdW": [0.17, 0.73, 6.7, 7.9, 8.7], "RPBE": [0.14, 0.7, 7.0, 8.1, 8.9], "bonds_at_the_saddle": "C–H 1.67 Å", "log10_prefactor": 14.3}, {"step": "CH2CC* → CH2C* + C*", "rev-vdW-DF2": [-0.57, 1.02, 2.2, 4.1, 5.4], "r²SCAN+rVV10": [-0.69, 1.01, 2.3, 4.1, 5.4], "optB88-vdW": [-0.57, 1.03, 2.1, 4.0, 5.3], "RPBE": [-0.53, 1.03, 2.1, 4.0, 5.3], "bonds_at_the_saddle": "C–C 2.02 Å", "log10_prefactor": 13.1}, {"step": "CH2C* → CHC* + H*", "rev-vdW-DF2": [-0.1, 0.81, 6.2, 7.5, 8.4], "r²SCAN+rVV10": [-0.18, 0.77, 6.6, 7.8, 8.7], "optB88-vdW": [0.03, 0.94, 4.8, 6.3, 7.4], "RPBE": [0.05, 0.93, 4.9, 6.4, 7.4], "bonds_at_the_saddle": "C–H 1.48 Å", "log10_prefactor": 14.6}, {"step": "CH* + C* → CHC*", "times": "1/3", "rev-vdW-DF2": [0.3, 1.35, -1.4, 1.1, 2.9], "r²SCAN+rVV10": [0.41, 1.48, -2.8, 0.0, 1.9], "optB88-vdW": [0.32, 1.36, -1.5, 1.1, 2.8], "RPBE": [0.26, 1.31, -0.9, 1.5, 3.2], "bonds_at_the_saddle": "C–C 2.12 Å", "log10_prefactor": 13.0}, {"step": "CHC* + C* → CCHC*", "times": "7/3", "rev-vdW-DF2": [0.33, 1.23, 0.0, 2.3, 3.9], "r²SCAN+rVV10": [0.47, 1.34, -1.1, 1.4, 3.1], "optB88-vdW": [0.3, 1.25, -0.1, 2.2, 3.8], "RPBE": [0.27, 1.23, 0.1, 2.3, 3.9], "bonds_at_the_saddle": "C–C 1.90 Å", "log10_prefactor": 13.1}, {"step": "2 H* → H2*, with no saddle by assumption", "times": "13/3", "note": "Many starts of H2* fell apart as they relaxed on the learned potential PET-MAD, so the simulation lets it split and rejoin with no saddle, beside any path that has one. DFT didn't test that.", "reaction_energy_eV": {"rev-vdW-DF2": 0.71, "r²SCAN+rVV10": 0.77, "optB88-vdW": 0.67, "RPBE": 0.66}}, {"step": "H2* → H2(g)", "times": "13/3", "rev-vdW-DF2": [0.52, 0.52, 9.1, 9.9, 10.5], "r²SCAN+rVV10": [0.69, 0.69, 7.3, 8.5, 9.3], "optB88-vdW": [0.44, 0.44, 9.9, 10.6, 11.1], "RPBE": [0.28, 0.28, 11.6, 12.0, 12.3], "log10_prefactor": 14.5}, {"step": "Ru* → Ru(s)", "reaction_energy_eV": {"rev-vdW-DF2": -1.34, "r²SCAN+rVV10": -1.37, "optB88-vdW": -1.26, "RPBE": -1.24}}]}, {"dose": "NH3", "sum": "10/3 CCHC* + 10 NH3(g) → 10 HCN(g) + 35/3 H2(g)", "steps": [{"step": "CCHC* → CHC* + C*", "times": "10/3", "rev-vdW-DF2": [-0.33, 0.91, 4.3, 5.9, 7.1], "r²SCAN+rVV10": [-0.47, 0.86, 4.7, 6.3, 7.4], "optB88-vdW": [-0.3, 0.95, 3.9, 5.6, 6.8], "RPBE": [-0.27, 0.96, 3.7, 5.5, 6.7], "bonds_at_the_saddle": "C–C 1.90 Å", "log10_prefactor": 13.9}, {"step": "NH3(g) → NH3*", "times": "10", "rev-vdW-DF2": [-1.19, 0.0, 5.3, 5.2, 5.2], "r²SCAN+rVV10": [-1.3, 0.0, 5.3, 5.2, 5.2], "optB88-vdW": [-1.17, 0.0, 5.3, 5.2, 5.2], "RPBE": [-0.64, 0.0, 5.3, 5.2, 5.2]}, {"step": "CHC* → CH* + C*", "times": "10/3", "rev-vdW-DF2": [-0.3, 1.04, 2.1, 3.9, 5.3], "r²SCAN+rVV10": [-0.41, 1.07, 1.8, 3.7, 5.1], "optB88-vdW": [-0.32, 1.03, 2.2, 4.0, 5.4], "RPBE": [-0.26, 1.05, 2.0, 3.9, 5.2], "bonds_at_the_saddle": "C–C 2.12 Å", "log10_prefactor": 13.1}, {"step": "NH3* → NH2* + H*", "times": "10", "rev-vdW-DF2": [-0.18, 1.21, 1.0, 3.0, 4.4], "r²SCAN+rVV10": [-0.24, 1.24, 0.7, 2.8, 4.2], "optB88-vdW": [-0.12, 1.27, 0.4, 2.5, 3.9], "RPBE": [-0.01, 1.36, -0.6, 1.7, 3.2], "bonds_at_the_saddle": "N–H 1.42 Å", "log10_prefactor": 13.7}, {"step": "NH2* → NH* + H*", "times": "10", "rev-vdW-DF2": [-0.68, 0.69, 7.2, 8.2, 9.0], "r²SCAN+rVV10": [-0.77, 0.69, 7.2, 8.2, 9.0], "optB88-vdW": [-0.62, 0.75, 6.6, 7.7, 8.5], "RPBE": [-0.55, 0.79, 6.1, 7.3, 8.2], "bonds_at_the_saddle": "N–H 1.36 Å", "log10_prefactor": 14.3}, {"step": "CH* → C* + H*", "times": "10/3", "rev-vdW-DF2": [0.05, 0.84, 5.2, 6.6, 7.6], "r²SCAN+rVV10": [-0.04, 0.82, 5.4, 6.8, 7.8], "optB88-vdW": [0.11, 0.9, 4.6, 6.1, 7.2], "RPBE": [0.12, 0.9, 4.7, 6.2, 7.2], "bonds_at_the_saddle": "C–H 1.62 Å", "log10_prefactor": 14.1}, {"step": "NH* → H* + N*", "times": "10", "rev-vdW-DF2": [-0.18, 1.07, 3.3, 5.1, 6.3], "r²SCAN+rVV10": [-0.25, 1.1, 3.0, 4.8, 6.1], "optB88-vdW": [-0.13, 1.12, 2.9, 4.7, 6.0], "RPBE": [-0.15, 1.09, 3.2, 5.0, 6.2], "bonds_at_the_saddle": "N–H 1.44 Å", "log10_prefactor": 14.5}, {"step": "C* + N* → CN*", "times": "10", "rev-vdW-DF2": [0.95, 2.32, -10.8, -6.6, -3.6], "r²SCAN+rVV10": [1.06, 2.52, -13.0, -8.4, -5.1], "optB88-vdW": [0.9, 2.32, -10.9, -6.6, -3.6], "RPBE": [0.79, 2.24, -10.0, -5.8, -2.9], "bonds_at_the_saddle": "C–N 1.90 Å", "log10_prefactor": 13.8}, {"step": "CN* + H* → HCN*", "times": "10", "rev-vdW-DF2": [0.1, 0.85, 4.3, 5.9, 7.0], "r²SCAN+rVV10": [0.2, 0.9, 3.7, 5.4, 6.6], "optB88-vdW": [0.11, 0.86, 4.2, 5.8, 6.9], "RPBE": [0.16, 0.84, 4.4, 6.0, 7.1], "bonds_at_the_saddle": "C–H 1.47 Å", "log10_prefactor": 13.4}, {"step": "HCN* → HCN(g)", "times": "10", "rev-vdW-DF2": [2.05, 2.05, -4.6, -0.9, 1.7], "r²SCAN+rVV10": [2.3, 2.3, -7.3, -3.1, -0.2], "optB88-vdW": [1.86, 1.86, -2.7, 0.7, 3.1], "RPBE": [1.21, 1.21, 4.3, 6.4, 8.0], "log10_prefactor": 17.1}, {"step": "2 H* → H2*, with no saddle by assumption", "times": "35/3", "values": "as above"}, {"step": "H2* → H2(g)", "times": "35/3", "values": "as above"}]}]}, "competing_reactions": {"fastest_steps_of_each_reactant_and_ligand": {"Ru(C6H6)(tmm)*": [{"step": "Ru(C6H6)(tmm)* → Ru(CH2C(CH)CH2)(C6H6)* + H*", "values": "as above"}, {"step": "Ru(C6H6)(tmm)* → Ru(cyclo[CCHCHCHCHCH])(tmm)* + H*", "rev-vdW-DF2": [-3.18, 0.7, 6.6, 7.6, 8.3], "r²SCAN+rVV10": [-3.56, 0.69, 6.6, 7.7, 8.4], "optB88-vdW": [-2.86, 0.78, 5.7, 6.9, 7.7], "RPBE": [-1.95, 0.75, 6.0, 7.2, 8.0], "bonds_at_the_saddle": "C–H 1.60 Å", "log10_prefactor": 13.7}, {"step": "Ru(C6H6)(tmm)* → Ru(tmm)* + C6H6*", "note": "Its top isn't a converged saddle, but is held where a learned potential's was.", "rev-vdW-DF2": [-2.85, -0.3, 1.8, 3.3], "r²SCAN+rVV10": [-3.17, 1.17, 0.1, 2.2, 3.6], "optB88-vdW": [-2.63, 1.16, 0.2, 2.2, 3.6], "RPBE": [-1.77, 1.18, 0.0, 2.0, 3.5], "log10_prefactor": 12.4}, {"step": "Ru(C6H6)(tmm)* → Ru(C6H6)(tmm)(g)", "rev-vdW-DF2": [1.74, 1.74, -1.8, 1.4, 3.5], "r²SCAN+rVV10": [2.09, 2.09, -5.6, -1.8, 0.9], "optB88-vdW": [1.64, 1.64, -0.8, 2.2, 4.3], "RPBE": [-0.19, 0.0, 13.0, 13.1, 13.1], "log10_prefactor": 16.6}], "NH3*": [{"step": "NH3* → NH3(g)", "rev-vdW-DF2": [1.19, 1.19, 3.7, 5.6, 7.0], "r²SCAN+rVV10": [1.3, 1.3, 2.4, 4.6, 6.1], "optB88-vdW": [1.17, 1.17, 3.9, 5.8, 7.2], "RPBE": [0.64, 0.64, 9.5, 10.4, 11.1], "log10_prefactor": 16.1}, {"step": "NH3* → NH2* + H*", "values": "as above"}, {"step": "NH3* + N* → NH2* + NH*", "rev-vdW-DF2": [0.0, 1.21, 0.8, 2.8, 4.2], "r²SCAN+rVV10": [0.01, 1.29, 0.1, 2.2, 3.6], "optB88-vdW": [0.01, 1.22, 0.8, 2.8, 4.2], "RPBE": [0.14, 1.29, 0.0, 2.1, 3.6], "bonds_at_the_saddle": "N–H 1.17 Å, N–H 1.58 Å", "log10_prefactor": 13.5}], "H2*": [{"step": "H2* → 2 H*", "rev-vdW-DF2": [-0.71, 0.04, 13.0, 13.1, 13.1], "r²SCAN+rVV10": [-0.77, 0.02, 13.0, 13.1, 13.1], "optB88-vdW": [-0.67, 0.05, 13.0, 13.1, 13.1], "RPBE": [-0.66, 0.04, 13.0, 13.1, 13.1], "bonds_at_the_saddle": "H–H 1.18 Å", "log10_prefactor": 13.4}, {"step": "H2* → H2(g)", "values": "as above"}], "tmm*": [{"step": "tmm* → CH2C(CH)CH2* + H*", "rev-vdW-DF2": [0.2, 0.77, 6.4, 7.6, 8.4], "r²SCAN+rVV10": [0.14, 0.75, 6.6, 7.7, 8.5], "optB88-vdW": [0.34, 0.91, 5.0, 6.4, 7.4], "RPBE": [0.33, 0.88, 5.2, 6.6, 7.6], "bonds_at_the_saddle": "C–H 1.60 Å", "log10_prefactor": 14.4}], "C6H6*": [{"step": "C6H6* → cyclo[CCHCHCHCHCH]* + H*", "values": "as above"}, {"step": "C6H6* → C6H6(g)", "rev-vdW-DF2": [2.45, 2.45, -9.6, -5.1, -1.9], "r²SCAN+rVV10": [2.83, 2.83, -13.7, -8.5, -4.8], "optB88-vdW": [2.2, 2.2, -7.0, -2.9, -0.1], "RPBE": [0.64, 0.64, 9.6, 10.8, 11.6], "log10_prefactor": 16.4}]}, "the_precursor_alone": {"about": "One dose and purge of the precursor on the clean face at 400 °C, in rev-vdW-DF2's simulation.", "gases_given_off_less_taken_up_per_nm2": {"H2(g)": 7.4, "Ru(C6H6)(tmm)(g)": -2.1, "C6H6(g)": 0.92}, "left_on_each_nm2": {"CCHC*": 5.3}, "one_of_its_routes": "Ru(C6H6)(tmm)(g) → Ru(s) + C6H6(g) + 4/3 CCHC* + 7/3 H2(g)", "steps": [{"step": "Ru(C6H6)(tmm)(g) → Ru(C6H6)(tmm)*", "values": "as above"}, {"step": "Ru(C6H6)(tmm)* → Ru(CH2C(CH)CH2)(C6H6)* + H*", "values": "as above"}, {"step": "Ru(CH2C(CH)CH2)(C6H6)* → Ru(C6H6)* + CH2C(CH)CH2*", "values": "as above"}, {"step": "Ru(C6H6)* → Ru* + C6H6*", "values": "as above"}, {"step": "C6H6* → C6H6(g)", "values": "as above"}, {"step": "CH2C(CH)CH2* → CH2C(C)CH2* + H*", "values": "as above"}, {"step": "CH2C(C)CH2* → CH2C(C)CH* + H*", "values": "as above"}, {"step": "CH2C(C)CH* → CH2CC* + CH*", "times": "1/3", "values": "as above"}, {"step": "CH2C(C)CH* → CH2C(C)C* + H*", "times": "2/3", "values": "as above"}, {"step": "CH2C(C)C* → CH2CC* + C*", "times": "2/3", "values": "as above"}, {"step": "CH2CC* → CH2C* + C*", "values": "as above"}, {"step": "CH2C* → CHC* + H*", "values": "as above"}, {"step": "CH* + C* → CHC*", "times": "1/3", "values": "as above"}, {"step": "CHC* + C* → CCHC*", "times": "4/3", "values": "as above"}, {"step": "2 H* → H2*, with no saddle by assumption", "times": "7/3", "values": "as above"}, {"step": "H2* → H2(g)", "times": "7/3", "values": "as above"}, {"step": "Ru* → Ru(s)", "values": "as above"}]}, "by_thermodynamics": {"about": "Each reactant's most favourable overall reaction by itself or with the film, whatever its rate, among the calculated solids and this network's gases, by rev-vdW-DF2's free energy at 300 °C.", "Ru(C6H6)(tmm)": {"reaction": "Ru(C6H6)(tmm)(g) → Ru(s) + 7 C(s) + 3 CH4(g)", "electronic energy, and free energy at 200, 300 and 400 °C with each gas at 1 bar, in eV": {"rev-vdW-DF2": [-5.36, -6.56, -6.78, -6.99], "r²SCAN+rVV10": [-5.51, -6.7, -6.93, -7.14], "optB88-vdW": [-5.46, -6.66, -6.89, -7.1], "RPBE": [-4.43, -5.63, -5.85, -6.06]}, "agreement": "The functionals agree on the sign at 300 °C, where they differ by up to 1.08 eV, or 16% of its mean size."}, "NH3": {"reaction": "NH3(g) → 3/2 H2(g) + 1/2 N2(g)", "electronic energy, and free energy at 200, 300 and 400 °C with each gas at 1 bar, in eV": {"rev-vdW-DF2": [0.84, -0.01, -0.12, -0.24], "r²SCAN+rVV10": [0.99, 0.14, 0.03, -0.09], "optB88-vdW": [0.77, -0.08, -0.19, -0.31], "RPBE": [0.8, -0.05, -0.16, -0.28]}, "agreement": "The functionals disagree on the sign at 300 °C, where they differ by up to 0.22 eV, or 176% of its mean size."}, "H2": "none"}, "decomposition_in_the_gas": {"method": "Single points in Gaussian bases in our DFT code, on PBE0-D3(BJ) structures, for the single steps that a search with the learned potential OrbMol-v2 found likeliest. Saddles have transition-state theory's rates, and bonds that break without one a ceiling, from rejoining at every collision. The rates are for 10 Pa of the vapour in 100 Pa of N2, and are forward ones alone, so less is lost where the products rejoin. Surfaces, chains and routes of several steps aren't counted, and can be far faster. Against 5 measured rates of silanes' and aluminium alkyls' eliminations at high pressure, the rates were off by a mean factor of 18.1 in ωB97M-V, 19.8 in PBE0-D3(BJ) and 86.0 in r²SCAN-D4. As free-energy barriers, in ωB97M-V, 8 differences between them of over 0.2 eV (0.68 on average) were 29% off, and 100% had the right sign. So ωB97M-V missed our pass mark (tenfold, with differences under 50% off and 85% right in sign). No transition metal's rate was checked, nor the slowing at low pressure. These rates aren't in the simulation.", "Ru(C6H6)(tmm)": {"fastest_at_400_°C": "Ru(C6H6)(tmm) → Ru(tmm) + C6H6", "doubts": ["Some of these results are doubtful; see the notes after them."], "log10 of a ceiling on the calculated channels' forward rate per second at 200, 300 and 400 °C": {"ωB97M-V": [-11.8, -6.5, -2.8], "PBE0-D3(BJ)": [-12.4, -7.0, -3.2], "r²SCAN-D4": [-13.9, -8.2, -4.2], "ωB97M(2)": [-18.7, -12.2, -7.6], "CCSD(T)": [-16.1, -10.0, -5.8]}, "notes_on_the_results": {"doubts": ["ωB97M-V's energy of Ru(C6H6)(tmm) → Ru(tmm) + C6H6 is 39 kJ/mol below CCSD(T)'s 324 (both electronic), so the main value is unsure.", "The energy of Ru(C6H6)(tmm) → Ru(tmm) + C6H6 by ωB97M(2) lies 44 kJ/mol outside the other functionals' 285 to 304 (all electronic). Either side may be wrong."]}}, "NH3": {"fastest_at_400_°C": "NH3 → NH2 + H", "log10 of a ceiling on the calculated channels' forward rate per second at 200, 300 and 400 °C": {"ωB97M-V": [-38.2, -29.6, -23.6], "PBE0-D3(BJ)": [-36.8, -28.6, -22.7], "r²SCAN-D4": [-36.3, -28.1, -22.3], "ωB97M(2)": [-38.4, -29.8, -23.8], "CCSD(T)": [-37.9, -29.4, -23.5]}}, "H2": {"fastest_at_400_°C": "H2 → 2 H", "log10 of a ceiling on the calculated channels' forward rate per second at 200, 300 and 400 °C": {"ωB97M-V": [-39.8, -31.6, -25.8], "PBE0-D3(BJ)": [-38.0, -30.1, -24.5], "r²SCAN-D4": [-39.4, -31.3, -25.6], "ωB97M(2)": [-39.8, -31.6, -25.8], "CCSD(T)": [-40.2, -31.9, -26.1]}}}}, "simulated_growth": {"about": "Simulated every 25 °C. Growth is the metal's atoms a nm² in the last cycle, and counts from 0.15. It's unlimited, as in chemical vapour deposition, if it's over 30 or if a dose of the precursor by itself still deposits over a quarter as much after 200 to 1,900 s of it, on the shared steps, which lack any traps or routes that this cycle's add. That deposit may then still be changing, by tenfold or more. What one reactant deposits otherwise is named at about that share, and etching is a net loss of the metal. Such rates assume an endless supply of gas. Self-limited growth needn't be saturated, since the cycle may clear the residues that stop a reactant by itself. A window is where growth is self-limited, the metal's share of the deposit is within 9 at.% of the film's, the precursor doesn't go on depositing with its residues, and no foreign solid is named. One is named only if it's favoured at the end of every dose (in unlimited growth, of the precursor's), among the elements and the incomplete set of compounds, nearly all binary, that were calculated. The face also has to hold over one atom a nm² of each of its foreign elements, even if only in whole ligands, so a solid may be favoured within a window too. Of several, the one that gains most for each of its atoms is named, though another may be more stable. All four functionals put every checked deposition from a halide, a carbonyl or RuO4 too far uphill, by about half of its enthalpy's mean size, so a lack of growth, or etching, may be false even where they agree.", "doubt": "The precursor's carbon has no sink in the model's main runs, so any that stays shuts the face, and limits the growth by assumption. A lack of deposition by the precursor alone, or a window's upper end, is therefore no sign that it's stable. In the other limit, if its carbon can also become graphite with no barrier, which may be too easy, the precursor alone first goes on depositing at 275 °C in rev-vdW-DF2. Only bare C atoms and chains become graphite, so any other fragments can jam the face, and delay that by over 100 K. Whether rev-vdW-DF2 has a window rests on which adsorbates are assumed to crowd each other.", "rev-vdW-DF2": {"outcomes": {"50 to 200 °C": "no growth of Ru, with solid C favoured", "225 to 375 °C": "self-limited growth, with solid C favoured", "400 to 650 °C": "self-limited growth"}, "°C": [100, 150, 200, 250, 300, 350, 400], "Ru in a cycle": [0.0099, 0.023, 0.02, 0.92, 1.4, 2.2], "Ru from the precursor alone, with no sink for its carbon": [0, 0, 0, 0, 0, 0, 0], "Ru from the precursor alone, if its residues can form solids, and its carbon graphite, with no barrier": [0, 0, 0.0085, 0, 5.3, 26, 970], "still_changing_in_the_last_cycle": "50 and 150 to 175 °C", "earlier_cycles_that_did_grow_where_the_last_doesn't,_if_ten_or_more": {"75 °C": 25, "100 °C": 25, "125 °C": 42, "150 °C": 28, "200 °C": 27}, "C left in broken ligands by its first dose": [14, 14, 14, 15, 15, 16, 16], "at_200_°C_where_the_cycles_give_no_growth": {"left_on_each_nm2": {"N*": 7.2, "CCHC*": 4.2, "CCHCHC*": 0.57, "CH*": 0.17}, "most_limiting_step": "CH3* + H* → CH4*, in the dose and purge of H2. Its barrier on the bare face is 1.16 eV. Made ten times faster both ways, it raises the growth a few cycles later from 0.02 to 0.11, the most of 21 tried that pile up no residue. Over the last 20 of 200 more cycles the mean growth is 0.22 with that haste, and 0.019 without."}}, "r²SCAN+rVV10": {"outcomes": {"50 to 225 °C": "no growth of Ru, with solid C favoured", "250 to 275 °C": "self-limited growth, with solid C favoured", "300 to 650 °C": "self-limited growth"}, "°C": [100, 150, 200, 250, 300, 350, 400], "Ru in a cycle": [0.0056, 0.09, 0.14, 0.59, 2.6, 2.9, 2.8], "Ru from the precursor alone, with no sink for its carbon": [0, 0, 0, 0, 0, 0, 0], "Ru from the precursor alone, if its residues can form solids, and its carbon graphite, with no barrier": [0, 0, 0, 2.9, 4.7, 5.8, 29], "still_changing_in_the_last_cycle": "50 °C", "C left in broken ligands by its first dose": [13, 12, 12, 14, 15, 15, 16], "at_225_°C_where_the_cycles_give_no_growth": {"left_on_each_nm2": {"N*": 6.5, "CCHC*": 2.9, "CH2CC*": 1.1, "H*": 0.61}, "most_limiting_step": "CH3* + H* → CH4*, in the dose and purge of H2. Its barrier on the bare face is 1.28 eV. Made ten times faster both ways, it raises the growth a few cycles later from 0.12 to 1.7, the most of 28 tried that pile up no residue. Over the last 20 of 200 more cycles the mean growth is 1.7 with that haste, and 0.12 without."}}, "optB88-vdW": {"outcomes": {"50 to 125 °C": "no growth of Ru, with solid C favoured", "150 °C": "self-limited growth, with solid C favoured", "175 to 200 °C": "no growth of Ru, with solid C favoured", "225 to 375 °C": "self-limited growth, with solid C favoured", "400 to 650 °C": "self-limited growth"}, "°C": [100, 150, 200, 250, 300, 350, 400], "Ru in a cycle": [0.043, 0.25, 0.021, 1.1, 1.4, 1.9, 2.1], "Ru from the precursor alone, with no sink for its carbon": [0, 0, 0, 0, 0, 0, 0], "Ru from the precursor alone, if its residues can form solids, and its carbon graphite, with no barrier": [0, 0, 0, 0, 5.0, 80, 2200], "still_changing_in_the_last_cycle": "100 to 175 °C", "earlier_cycles_that_did_grow_where_the_last_doesn't,_if_ten_or_more": {"50 °C": 34, "75 °C": 25, "100 °C": 29, "125 °C": 60, "175 °C": 25, "200 °C": 31}, "C left in broken ligands by its first dose": [15, 14, 15, 15, 15, 16, 16], "at_125_°C_where_the_cycles_give_no_growth": {"left_on_each_nm2": {"N*": 4.5, "CCHC*": 3.0, "NH*": 2.9, "CH*": 0.89}, "most_limiting_step": "CH3* + H* → CH4*, in the dose and purge of H2. Its barrier on the bare face is 1.06 eV. Made ten times faster both ways, it raises the growth a few cycles later from 0.028 to 0.12, the most of 21 tried that pile up no residue. Over the last 20 of 200 more cycles the mean growth is 0.084 with that haste, and 0.015 without."}}, "RPBE": {"outcomes": {"50 to 650 °C": "no growth of Ru"}, "°C": [100, 150, 200, 250, 300, 350, 400], "Ru in a cycle": [0, 0, 0, 0, 0, 0, 0], "Ru from the precursor alone, with no sink for its carbon": [0, 0, 0, 0, 0, 0, 0], "Ru from the precursor alone, if its residues can form solids, and its carbon graphite, with no barrier": [0, 0, 0, 0, 0, 0, 0], "C left in broken ligands by its first dose": [0, 0, 0, 0, 0.012, 0.025, 0.049], "at_400_°C_where_the_cycles_give_no_growth": {"left_on_each_nm2": {"N*": 3.8, "C*": 0.75}}}, "rev-vdW-DF2, if every adsorbate crowds every other": {"50 to 250 °C": "no growth of Ru, with solid C favoured", "275 °C": "self-limited growth, with solid C favoured", "300 °C": "no growth of Ru, with solid C favoured", "325 to 650 °C": "self-limited growth, with solid C favoured"}}, "one_simulated_cycle": {"about": "Cycle 5 of rev-vdW-DF2's simulation at 400 °C, on each nm². Only the largest amounts are given.", "doses": [{"dose": "Ru(C6H6)(tmm)", "gases_given_off_less_taken_up": {"H2(g)": 7.3, "Ru(C6H6)(tmm)(g)": -2.2, "C6H6(g)": 0.97, "HCN(g)": 0.09}, "left_after_its_purge": {"CCHC*": 5.3, "N*": 5.2}}, {"dose": "NH3", "gases_given_off_less_taken_up": {"H2(g)": 23, "NH3(g)": -18, "HCN(g)": 12, "N2(g)": 0.14}, "left_after_its_purge": {"N*": 6.5, "CN*": 3.9}}, {"dose": "H2", "gases_given_off_less_taken_up": {"H2(g)": -4.0, "HCN(g)": 3.6, "NH3(g)": 1.4, "CH4(g)": 0.013, "N2(g)": 0.011}, "left_after_its_purge": {"N*": 5.2, "C*": 0.16, "CN*": 0.077}}]}, "simulated_window_up_to_400_°C": {"rev-vdW-DF2": "400 °C", "r²SCAN+rVV10": "300 to 400 °C", "optB88-vdW": "400 °C", "RPBE": "none", "agreement": "The functionals disagree on whether there is one.", "rev-vdW-DF2, if every adsorbate crowds every other": "none", "what the precursor's own deposition leaves of each window if its carbon can also become graphite with no barrier": {"rev-vdW-DF2": "none", "r²SCAN+rVV10": "none", "optB88-vdW": "none"}, "caveat": "Within rev-vdW-DF2's window, a long dose of the precursor by itself favours solid C. It might go on decomposing on that solid, which the model can't show, so a real window may end far lower.", "solids_within_a_cycle": "At 400 °C rev-vdW-DF2 favours solid C after Ru(C6H6)(tmm), by 0.90 eV an atom. The model keeps such atoms on top, for another dose to remove, so a real film may be less pure, or that solid.", "self-limited growth, without the window's other conditions": {"rev-vdW-DF2": "225 to 400 °C", "r²SCAN+rVV10": "250 to 400 °C", "optB88-vdW": "150 and 225 to 400 °C", "RPBE": "none"}}}